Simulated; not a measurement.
{"formula": "Sr4AuIn", "space_group": "Pnma", "property": "orbital make-up of the electronic states", "method": {"name": "r²SCAN, with Löwdin's projections of the states", "program": "our DFT code", "known_error": "In our tests on 61 crystals, our DFT code and VASP agreed within 0.05 eV on a centre and 1 point on a share nine times in ten, but another choice of orbitals often changes a share by 10 to 60% of itself, and typically moves a centre by 0.1 eV, or by 0.3 for an early metal's d and 0.7 for a metal's p."}, "notes": ["Our DFT code projects the states on free atoms' orbitals, made orthogonal by Löwdin's method, and our own script averages over energy, so counts and shares are approximate.", "A shell's centre is the mean energy of the middle 80% of its filled states, over all its element's atoms, and its marks are the means around their 10% and 90% points. Its count includes its share of the bonds, so a formally empty shell has one too.", "Energies are from the Fermi level, and states are counted down to −12 eV, or −17 for In 5s and In 5p. A shell may have gaps between its marks, so its centre is a mean and needn't be a level. Weight in a distant band can pull a mark far out, and the centre too.", "Densities of states are of both spins, and are converged to about 5%, except beside narrow peaks and in dips. Those at the Fermi level are averaged over about 0.1 eV, so beside a steep edge they take in its tail.", "The rest of the states lies in shells that aren't named, such as most elements' outer s, or in no orbital, as between the atoms. Most metals' empty p shells aren't projected on, so their neighbours' counts and shares take in part of that weight.", "The empty d shell of Sr is projected on for the shares, and not for the counts.", "The d shell of Sr is wide enough to take in part of the neighbours' states, so its weight at the Fermi level can be too high.", "These states are calculated without spin–orbit coupling, which would split Au 5d and In 5p."], "caution": "The crystal's structure or ground state is in some doubt; see the notes after the results.", "structure": {"cell": {"a": 9.309, "b": 4.466, "c": 21.834}, "sites": [["Sr", "4c", 0.0153, 0.25, 0.0705], ["Sr", "4c", 0.0073, 0.25, 0.7745], ["Sr", "4c", 0.1358, 0.25, 0.5555], ["Sr", "4c", 0.1558, 0.25, 0.3563], ["Au", "4c", 0.2423, 0.25, 0.9541], ["In", "4c", 0.2823, 0.25, 0.1874]], "relaxed_in": "r²SCAN", "starting_structure": "a calculated one from the Alexandria database"}, "values": {"filled_shells": {"Au 5d": {"electrons_per_atom": 9.9, "centre_eV": -4.6, "lower_mark_eV": -4.7, "upper_mark_eV": -4.5}, "In 5s": {"electrons_per_atom": 1.7, "centre_eV": -4.99, "lower_mark_eV": -5.6, "upper_mark_eV": -2.7}, "In 5p": {"electrons_per_atom": 3.3, "centre_eV": -0.92, "lower_mark_eV": -2.0, "upper_mark_eV": -0.2}}, "states_at_the_fermi_level_per_eV_per_atom": 0.67, "mean_states_per_eV_per_atom_in_ranges_from_the_fermi_level": {"−1.5 to 0 eV": 0.63, "−0.3 to 0 eV": 0.89, "0 to 0.3 eV": 0.72, "0 to 1.5 eV": 1.01}, "shares_at_the_fermi_level_percent": {"Sr 4d": 56, "In 5p": 26, "In 5s": 1, "Au 5d": 1, "the rest": 17}, "states_at_the_fermi_level_per_eV_per_atom_of_its_element": {"Sr 4d": 0.56, "Au 5d": 0.027, "In 5s": 0.035, "In 5p": 1.03}}, "ground_state": {"method": "r²SCAN", "program": "our DFT code", "energy_above_hull_meV_per_atom": 61, "magnetic_order": "ferromagnetic", "kind_of_order_is_decided_in_this_method": false}, "notes_on_the_results": {"notes": ["Within 1.5 eV of the Fermi level the density of states, per eV and atom and averaged over about 0.1 eV, is highest (1.45) at +1.05 eV. Within 1.5 eV of the Fermi level it is lowest (0.31) at −0.95 eV.", "The remaining notes are on the crystal's structure and ground state.", "The magnetic order is undecided, since a rougher run with opposed spins, which are slight within the atomic spheres, ended near or below parallel spins and wasn't followed up. DFT often gives a metal weak moments that the real one lacks, so this one's may not be real."]}, "run_times": {"this_property": ["Our DFT code, r²SCAN single point with density of states, 2 runs (24 atoms, 96 k-points, 315-point k-mesh for the density of states, spin-polarised): 8.1 to 9.3 min each on 16 vCPUs (Intel Xeon).", "Of these, the runs added for the analysis of the shells (methods run: r²SCAN) used 2.2 vCPU-hours.", "Of these, the runs added for the analysis of the Fermi level (methods run: r²SCAN) used 2.5 vCPU-hours.", "A calculation may also rest on runs that weren't added for it."]}}